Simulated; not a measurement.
{"formula": "V2CrIrN", "space_group": "P4/mmm", "property": "electric field gradients and quadrupole couplings", "method": {"name": "r²SCAN", "program": "dft", "known_error": "These runs use the DFT code's usual PAW data, as the ground state did."}, "notes": ["The gradients are for atoms at rest. Vzz is the tensor's principal value of largest size. A coupling is the size of eQVzz/h, for the isotope's tabulated quadrupole moment Q (Stone, IAEA, INDC(NDS)-0833, 2021).", "Spin–orbit coupling is left out, which can move the gradients at and beside Ir. In our tests it moved some heavy elements' by next to nothing, and Bi's in Bi₂Se₃ by over half.", "The remaining notes are on the crystal's structure and ground state.", "r²SCAN can give a metal moments that are too large, or that the real one lacks, and can choose the wrong order.", "r²SCAN puts the magnetic metals Cr, Fe and Co too low in energy beside many of their compounds, so this crystal's energy above the hull may be too high."], "caution": "Some of these results are doubtful; see the notes after them.", "values": {"sites": {"V": {"Vzz_1e21_V_per_m2": -6.28, "asymmetry": 0.28, "isotope": "51V", "quadrupole_coupling_size_MHz": 7.89, "highest_NQR_line_MHz": 1.68}, "Cr": {"Vzz_1e21_V_per_m2": -3.67, "asymmetry": 0.42, "isotope": "53Cr", "quadrupole_coupling_size_MHz": 13.3, "highest_NQR_line_MHz": 6.86}, "Ir": {"Vzz_1e21_V_per_m2": -2.89, "asymmetry": 0.19, "isotope": "191Ir", "quadrupole_coupling_size_MHz": 57.0, "highest_NQR_line_MHz": 28.7}, "N": {"Vzz_1e21_V_per_m2": 0.81, "asymmetry": 0.27, "isotope": "14N", "quadrupole_coupling_size_MHz": 0.4, "highest_NQR_line_MHz": 0.327}}}, "structure": {"cell": {"a": 3.903, "c": 3.861}, "sites": [["V", "2e", 0, 0.5, 0.5], ["Cr", "1a", 0, 0, 0], ["Ir", "1c", 0.5, 0.5, 0], ["N", "1b", 0, 0, 0.5]], "relaxed_in": "r²SCAN", "starting_structure": "a calculated one from the Alexandria database"}, "ground_state": {"method": "r²SCAN", "program": "dft", "energy_above_hull_meV_per_atom": 102, "magnetic_order": "ferrimagnetic", "kind_of_order_is_decided_in_this_method": false}, "notes_on_the_results": {"notes": ["By Löwdin's projections in the DFT code, Ir's d orbitals hold 8.00 electrons, and dxy + dx²−y² − (dxz + dyz)/2 − dz² is −0.01, with z along the axis of Vzz. These counts move charge from anions to cations, so they compare only between sites with like neighbours, and to about 0.03 electron. A positive imbalance makes Vzz more positive, but uneven p orbitals, which aren't counted, often outweigh it.", "The gradient at Ir is less sure than the known error says.", "At V, Cr and N, a coarser mesh of k-points may change the gradient by up to a quarter, or by 0.04 × 10²¹ V/m² where it is small.", "The gradients are those of the magnetic state, whose order, uneven filling of the orbitals or slight distortion can give a site a gradient or an asymmetry that the structure's symmetry forbids. Where it makes a site's atoms differ, the largest is given. Vzz runs from −2.89 to +0.16 at Ir, from −6.28 to −5.20 at V and from −3.67 to −3.23 at Cr. An NQR line leaves out the hyperfine field of that order, which would split it.", "The remaining notes are on the crystal's structure and ground state.", "The magnetic order is undecided, since the lowest states are too close to rank with confidence.", "In its magnetic order, a distortion shifts atoms by up to 0.09 Å, which is averaged out in the structure that is given."]}, "run_times": {"this_property": ["r²SCAN single point with electric field gradients (20 atoms, 768 k-points, spin-polarised): 2.8 min on 16 vCPUs (Intel Xeon).", "r²SCAN single point with electric field gradients on a coarser k-mesh as a check (20 atoms, 400 k-points, spin-polarised): 2.9 min on 16 vCPUs (Intel Xeon).", "r²SCAN single point (20 atoms, 512 k-points, spin-polarised): 3.4 min on 16 vCPUs (Intel Xeon).", "Together these used 2.4 vCPU-hours."]}}